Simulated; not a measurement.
{"material": "amorphous Al₆₁B₁₆Zr₁₄Ca₉ oxide", "family": "silicate glasses and oxynitrides", "design": {"base": "Al", "second": "B", "second_percent": 16, "third": "Ca", "third_percent": 9, "fourth": "Zr", "fourth_percent": 14, "nitrogen": 0}, "nominal_atomic_percent": {"Al": 24.16, "B": 6.34, "Ca": 3.56, "O": 60.4, "Zr": 5.54}, "method": "One cell of this glass, which learned potentials quenched from the melt and DFT then relaxed. One cell's values scatter about the glass's. Springs kept the hot anions from pairing. So fast a quench leaves more disorder than a real glass has, and the composition may really crystallise or unmix. VASP then calculated the cells in r²SCAN+rVV10 at one k-point, without spin. A cell counts as relaxed if no force is over 0.15 eV/Å. A learned potential proposes how the ions follow a strain or a field, and directions in which it slides are pinned. That can leave one cell's modulus a fifth too high. The moduli are Voigt's averages, an upper bound. Neighbours are counted within 1.32 times the cation's usual distance to its three nearest anions, and their means are over the cations. The mean bond length averages each kind of bond's median. The formation energy is from the elements' crystals and molecules, whose runs had their own cutoff and k-meshes, with no correction. The electrons' responses are plain r²SCAN's. The spectrum is of independent electrons on a finer mesh, with the empty bands raised by HSE06's shift. Tauc's line is fitted where α is 30,000 to 200,000 per cm, and no gap is given where it ends well below the cells' lowest transitions. The index is at 633 nm, from ε∞ in a finite field, with that spectrum's dispersion.", "check_against_measurements": {"summary": "Against measurements on dense films and bulk glasses of oxides and oxynitrides, this method's mean error, and its root-mean-square error in a change, were: density 1% low and 5% (45 cases); Young's modulus 18% low and 21% (29 cases); index 1% high and 3% (34 cases); dielectric constant κ 3% low and 37% (76 cases); Tauc gap 13% low and 23% (31 cases, and 1 with no value). Over amorphous materials of all sorts, they were 1% high and 2% for 50 bond lengths, and 1% high and 13% for 53 coordination numbers. No formation energy or thermal conductivity was compared.", "properties": {"density": {"bar": "met", "least_change_taken_as_resolved": "12%"}, "Young's modulus": {"bar": "missed, with an error in a change of 21% (23% among films), against a bar of 11% and 64% for predicting no change", "least_change_taken_as_resolved": "26%"}, "refractive index": {"bar": "missed, with an error in a change of 4.1% among films, against a bar of 3.5% and 19% for predicting no change", "least_change_taken_as_resolved": "7%"}, "dielectric constant κ": {"bar": "missed, with an error in a change of 37% (45% among films), against a bar of 15% and 90% for predicting no change", "least_change_taken_as_resolved": "45%"}, "Tauc gap": {"bar": "missed, with an error in a change of 23%, against a bar of 9% and 39% for predicting no change", "least_change_taken_as_resolved": "26%"}, "mean bond length": {"bar": "missed, with an error in a change of 2.7% among films, against a bar of 2% and 22% for predicting no change", "least_change_taken_as_resolved": "4%"}, "mean coordination number": {"bar": "missed, with an error in a change of 13% (15% among films), against a bar of 10% and 69% for predicting no change", "least_change_taken_as_resolved": "17%"}}}, "atoms_in_the_cell": {"Al": 25, "B": 7, "Ca": 3, "O": 61, "Zr": 5}, "density_g_per_cm3": 3.226, "youngs_modulus_gpa": 117.397, "mean_coordination": 4.475, "mean_bond_length_angstrom": 1.869, "formation_energy_ev_per_atom": -3.151, "static_dielectric_constant": 8.51, "refractive_index": 1.711, "tauc_gap_ev": 5.978, "bulk_modulus_gpa": 94.073, "shear_modulus_gpa": 45.432, "electronic_dielectric_constant": 2.873, "hse06_gap_between_levels_at_gamma_ev": 5.717, "failures": [], "structure_from_the_learned_potential": {"cubic_cell_side_angstrom": 10.587, "positions_angstrom": {"Al": [[8.861, 8.881, 0.603], [6.776, 3.005, 6.08], [3.836, 4.1, 9.819], [0.054, 9.703, 3.192], [3.154, 6.342, 7.24], [6.679, 9.992, 7.514], [8.977, 3.489, 7.971], [3.938, 6.899, 9.725], [1.451, 4.141, 0.261], [9.286, 5.734, 0.077], [4.36, 0.645, 6.68], [4.014, 3.858, 2.373], [5.377, 2.04, 8.744], [1.962, 1.621, 4.976], [2.186, 4.645, 4.881], [10.313, 4.292, 2.806], [8.651, 1.166, 1.655], [8.941, 8.356, 8.621], [2.415, 0.808, 9.513], [9.39, 0.868, 6.02], [8.875, 8.744, 5.48], [7.399, 4.389, 2.112], [1.134, 1.651, 1.877], [8.928, 7.067, 2.943], [9.805, 0.802, 9.141]], "B": [[2.188, 8.47, 8.839], [8.334, 2.404, 3.974], [1.358, 6.782, 10.06], [6.457, 9.494, 3.86], [5.888, 6.609, 6.716], [4.545, 1.617, 0.992], [7.934, 2.513, 10.477]], "Ca": [[3.621, 9.033, 4.568], [2.934, 9.343, 1.225], [10.267, 6.02, 6.071]], "O": [[0.596, 4.73, 4.187], [3.587, 1.283, 8.211], [4.774, 0.257, 0.795], [4.827, 7.202, 3.033], [4.573, 6.459, 6.179], [0.418, 3.326, 1.44], [5.734, 1.821, 6.841], [1.775, 9.411, 3.153], [0.605, 5.648, 10.361], [2.142, 0.99, 0.642], [8.688, 3.631, 3.335], [3.142, 0.464, 5.47], [3.581, 4.739, 3.849], [6.808, 6.649, 5.745], [3.174, 5.537, 8.779], [5.363, 9.976, 3.505], [9.919, 10.092, 4.794], [4.59, 2.409, 10.419], [2.335, 9.621, 9.486], [3.04, 4.348, 0.952], [9.594, 9.733, 9.61], [7.521, 4.111, 7.231], [1.744, 2.135, 3.386], [2.462, 3.161, 5.873], [8.35, 2.298, 5.363], [7.637, 2.772, 1.204], [0.874, 1.142, 8.739], [8.893, 4.617, 9.332], [8.157, 10.194, 6.54], [4.811, 8.144, 0.088], [9.148, 1.707, 7.768], [9.57, 7.374, 4.502], [7.222, 8.125, 1.041], [6.144, 3.878, 4.765], [4.345, 2.161, 2.194], [9.146, 7.385, 10.107], [2.11, 3.316, 9.425], [0.511, 1.501, 6.015], [5.031, 5.598, 10.381], [7.52, 8.892, 4.194], [5.225, 9.71, 6.581], [7.123, 2.749, 9.437], [7.467, 5.365, 0.533], [10.507, 4.06, 7.315], [3.269, 7.919, 8.157], [1.973, 5.948, 6.078], [7.845, 10.414, 0.879], [6.082, 0.396, 8.921], [1.067, 7.608, 8.979], [5.057, 3.806, 8.504], [6.047, 6.519, 8.06], [8.05, 1.314, 3.293], [10.308, 0.592, 2.095], [7.374, 6.104, 3.015], [9.387, 7.916, 7.026], [9.682, 8.531, 2.13], [7.223, 8.83, 8.77], [2.457, 7.128, 0.202], [9.137, 1.811, 10.442], [5.623, 4.644, 2.266], [9.655, 5.688, 1.909]], "Zr": [[6.179, 9.678, 10.495], [6.69, 4.903, 9.102], [5.872, 6.713, 1.403], [1.347, 2.771, 7.516], [5.586, 5.702, 4.306]]}}, "structure_relaxed_by_dft": {"cubic_cell_side_angstrom": 10.583, "positions_angstrom": {"Al": [[8.858, 8.878, 0.595], [6.774, 3.001, 6.067], [3.831, 4.097, 9.82], [0.049, 9.701, 3.186], [3.162, 6.336, 7.235], [6.693, 9.977, 7.518], [8.98, 3.495, 7.956], [3.926, 6.892, 9.735], [1.445, 4.142, 0.269], [9.273, 5.726, 0.078], [4.364, 0.638, 6.684], [4.014, 3.863, 2.378], [5.38, 2.042, 8.743], [1.959, 1.61, 4.982], [2.185, 4.642, 4.88], [10.301, 4.289, 2.807], [8.64, 1.167, 1.648], [8.961, 8.346, 8.621], [2.413, 0.805, 9.508], [9.391, 0.866, 6.016], [8.872, 8.742, 5.477], [7.393, 4.386, 2.115], [1.131, 1.646, 1.877], [8.924, 7.066, 2.936], [9.801, 0.804, 9.131]], "B": [[2.178, 8.471, 8.832], [8.311, 2.399, 3.965], [1.332, 6.784, 10.049], [6.452, 9.502, 3.856], [5.915, 6.604, 6.718], [4.545, 1.622, 0.995], [7.927, 2.518, 10.464]], "Ca": [[3.601, 9.028, 4.551], [2.933, 9.342, 1.228], [10.265, 6.025, 6.066]], "O": [[0.597, 4.724, 4.186], [3.585, 1.279, 8.21], [4.776, 0.26, 0.788], [4.82, 7.201, 3.049], [4.592, 6.42, 6.192], [0.416, 3.32, 1.444], [5.72, 1.833, 6.836], [1.773, 9.414, 3.146], [0.593, 5.641, 10.355], [2.146, 0.996, 0.644], [8.681, 3.629, 3.329], [3.142, 0.455, 5.476], [3.585, 4.734, 3.855], [6.825, 6.66, 5.735], [3.171, 5.536, 8.779], [5.352, 9.967, 3.488], [9.913, 10.092, 4.782], [4.584, 2.417, 10.414], [2.324, 9.619, 9.487], [3.034, 4.348, 0.961], [9.605, 9.728, 9.608], [7.513, 4.106, 7.226], [1.739, 2.118, 3.389], [2.463, 3.158, 5.868], [8.346, 2.288, 5.357], [7.639, 2.783, 1.201], [0.874, 1.147, 8.733], [8.885, 4.583, 9.346], [8.166, 10.188, 6.548], [4.802, 8.134, 0.099], [9.136, 1.715, 7.763], [9.569, 7.376, 4.493], [7.227, 8.119, 1.044], [6.176, 3.862, 4.726], [4.365, 2.171, 2.201], [9.148, 7.378, 10.107], [2.106, 3.321, 9.428], [0.515, 1.493, 6.023], [5.022, 5.591, 10.381], [7.514, 8.907, 4.206], [5.242, 9.706, 6.581], [7.101, 2.738, 9.432], [7.458, 5.364, 0.534], [10.51, 4.067, 7.311], [3.264, 7.914, 8.153], [1.979, 5.946, 6.072], [7.84, 10.412, 0.866], [6.079, 0.393, 8.91], [1.049, 7.609, 8.962], [5.044, 3.805, 8.495], [6.084, 6.52, 8.063], [8.012, 1.315, 3.277], [10.295, 0.597, 2.097], [7.371, 6.11, 3.015], [9.384, 7.908, 7.019], [9.679, 8.532, 2.126], [7.242, 8.83, 8.782], [2.436, 7.137, 0.194], [9.133, 1.808, 10.433], [5.615, 4.656, 2.261], [9.64, 5.682, 1.906]], "Zr": [[6.176, 9.669, 10.491], [6.677, 4.89, 9.101], [5.869, 6.715, 1.41], [1.358, 2.779, 7.521], [5.585, 5.698, 4.312]]}}, "run_times": ["melt and quench on the learned potential PET-MAD-S 1.6 (with VASP's single points, to correct its pressure), 6 runs (96 to 101 atoms): 5,838 to 6,295 s each on 4 vCPUs (AMD EPYC).", "r²SCAN+rVV10 relaxation in VASP, 6 runs (96 to 101 atoms): 328 to 849 s each on 16 vCPUs (AMD EPYC).", "r²SCAN response to a field in VASP, 4 runs (98 to 101 atoms): 698 to 1,984 s each on 16 vCPUs (AMD EPYC, Intel Xeon).", "r²SCAN+rVV10 force constants in VASP, 4 runs (98 to 101 atoms): 457 to 849 s each on 16 vCPUs (AMD EPYC, Intel Xeon).", "r²SCAN+rVV10 elastic constants in VASP, 6 runs (96 to 101 atoms): 670 to 2,327 s each on 16 vCPUs (AMD EPYC, Intel Xeon).", "HSE06 levels in VASP, 4 runs (98 to 101 atoms): 133 to 155 s each on 16 vCPUs (AMD EPYC, Intel Xeon).", "r²SCAN optical spectrum in VASP, 4 runs (98 to 101 atoms): 398 to 856 s each on 16 vCPUs (AMD EPYC, Intel Xeon)."]}